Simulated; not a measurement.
{"formula": "K2VCl6", "space_group": "Pnnm", "property": "effective masses", "method": {"name": "r²SCAN+U+rVV10 without spin–orbit coupling or phonons, as the bare bands' conductivity masses, averaged over each edge's carriers at 300 K", "program": "The DFT code and BoltzTraP2 26.3.1"}, "notes": ["A carrier's mass is the harmonic mean over directions.", "The distance to the next band is the least at one k-point, among the states within 0.1 eV of the edge.", "A density-of-states mass is that of one band with both spins which would hold as many carriers.", "The moments are held in their order, which a real crystal may have lost at 300 K. Another order, even of nearly the same energy, can halve or double a heavy mass.", "These masses can depend strongly on the U, and with the same U two codes differed by a quarter in one of our tests. Real carriers in such a crystal may hop as small polarons, which are left out.", "The remaining notes are on the crystal's structure and ground state.", "The crystal's structure is within 0.1 Å of space group P4/mnc.", "In our tests on five chlorides and bromides, the gap in r²SCAN with a U was up to 1.5 eV too narrow.", "r²SCAN+U+rVV10 can choose the wrong magnetic order, or give one to a crystal that really has none.", "A U can give moments to a compound with one d electron that really has none, as it does the metal SrVO₃, and VO₂, whose ions really pair.", "With a U, an order of the d orbitals can distort a crystal far more than it really does."], "caution": "Some of these results are doubtful; see the notes after them.", "structure": {"cell": {"a": 6.657, "b": 6.703, "c": 10.026}, "sites": [["K", "4e", 0, 0, 0.2496], ["V", "2c", 0, 0.5, 0], ["Cl", "4f", 0, 0.5, 0.2336], ["Cl", "4g", 0.2099, 0.2271, 0], ["Cl", "4g", 0.2727, 0.7108, 0]], "relaxed_in": "r²SCAN+U+rVV10 (U = 1 eV on V)", "starting_structure": "a guess, made by putting other elements into another crystal's structure, and relaxing or resizing it with learned potentials"}, "values": {"electron_mass_mₑ": 2.3, "electron_masses_by_direction_mₑ": {"along a": 1.2, "along b": 2.5, "along c": 16}, "electron_density_of_states_mass_mₑ": 1.9, "effective_density_of_conduction_states_at_300_K_per_cm3": 6.4e+19, "conduction_bottom_at": "Γ", "distance_to_the_next_conduction_band_of_its_spin_eV": 0.0, "distance_to_the_conduction_bottom_of_the_other_spin_eV": 0.84, "hole_mass_mₑ": 3.6, "hole_masses_by_direction_mₑ": {"along c": 2.5, "along a": 4.1, "along b": 5.2}, "hole_density_of_states_mass_mₑ": 2.3, "effective_density_of_valence_states_at_300_K_per_cm3": 8.6e+19, "valence_top_at": "Γ", "distance_to_the_next_valence_band_of_its_spin_eV": 0.11, "distance_to_the_valence_top_of_the_other_spin_eV": 0.38}, "ground_state": {"method": "r²SCAN+U+rVV10", "program": "dft", "energy_above_hull_meV_per_atom": 0, "magnetic_order": "ferromagnetic", "kind_of_order_is_decided_in_this_method": false}, "notes_on_the_results": {"notes": ["The gap of these bands, 0.94 eV, is well under HSE06's, 2.33, but HSE06 can overstate the gaps of such compounds, so either may be the nearer.", "The remaining notes are on the crystal's structure and ground state.", "The crystal's relaxation began in space group P4/mnc with 18 atoms in the primitive cell, and didn't keep that symmetry.", "The magnetic order is undecided, since the lowest states are too close to rank with confidence.", "The gap depends on the order: in r²SCAN+U+rVV10 and on the same k-points, another state, with opposed spins and no net moment, has a gap that is 0.27 eV wider."], "on_the_method": {"known_error": "We have no test on magnets or on bands as narrow as its holes', whose masses depend strongly on the functional and the U, and whose real carriers often hop as small polarons."}}, "run_times": {"this_property": ["r²SCAN+U+rVV10 single point with band energies, 6 runs (18 atoms, 96 k-points, spin-polarised): from 14 s (bands at 45 k-points) to 78 s (bands at 320 k-points) on 16 vCPUs, summing to 4.8 min.", "BoltzTraP2, band interpolation and Boltzmann transport (18 atoms, 14 bands, 462 irreducible k-points): 11 s on 4 vCPUs (Intel Xeon).", "Together these used 78 vCPU-minutes."]}}